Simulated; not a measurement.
{"formula": "GeAsSe", "space_group": "C2/m", "property": "point defect", "of": {"defect": "Se vacancy"}, "method": {"name": "HSE06 supercell at one k-point, with the atoms held where r²SCAN+rVV10 left them after a search in PBEsol, and corrected for its size", "program": "VASP 6.6.1, with our DFT code for the band gap and the permittivities, and pydefect 0.10.1 for the correction", "known_error": "Seven anion vacancies' levels were 0.5 eV from measured ones on average."}, "notes": ["Charges from +2 to −2 were calculated, in a supercell of 48 atoms whose images lie 10.2 Å apart. There, at one mean-value k-point, away from Γ, VASP relaxed 14 defect structures with PBEsol, and then, with r²SCAN+rVV10, the best at each charge that the defect held. A relaxation stops, often at its first step in the second functional, once it is predicted to gain under 4 meV more in the first or 8 meV in the second, and that gain is counted. One that runs out of steps may have up to 50 meV left. The size correction (after Kumagai and Oba) uses a static permittivity of 8.3 to 14.9 by axis."], "caution": "The crystal's structure or ground state is in some doubt; see the notes after the results.", "values": {"host_band_gap_eV": 1.08, "stable_charges": [0], "transition_levels": []}, "structure": {"cell": {"a": 11.511, "b": 3.84, "c": 6.773, "beta": 93.78}, "sites": [["Ge", "4i", 0.0514, 0, 0.2916], ["As", "4i", 0.4003, 0, 0.9192], ["Se", "4i", 0.1454, 0, 0.6151]], "relaxed_in": "r²SCAN+rVV10", "starting_structure": "a calculated one from the Alexandria database"}, "ground_state": {"method": "r²SCAN+rVV10", "program": "our DFT code", "energy_above_hull_meV_per_atom": 59, "magnetic_order": "none"}, "notes_on_the_results": {"notes": ["VASP then ran HSE06 on three of the defect's structures and on the perfect cell, with the atoms held. Those are the states that were stable in r²SCAN or might become so, and the hybrid hasn't tested any other charge. The valence-band top is the perfect cell's highest level, moved by r²SCAN's step from its k-point to the true top, and the gap of 1.1 eV is HSE06's by our DFT code.", "The defect is neutral at every Fermi level, with no level found in the gap. No positive state was found to be stable in the gap. No negative state was found to be stable in the gap (though the crossing (0/−1) lies only 0.14 eV inside the conduction band).", "Counting from the valence-band top, the study from r²SCAN+rVV10's energies, in the same gap, has (0/−1) at 0.98 eV.", "At a charge of 0, its 2 nearest Ge (at first 2.38 Å away) move about 0.2 Å inwards.", "The remaining notes are on the crystal's structure and ground state.", "The crystal lies 59 meV per atom above another structure of this formula, a measured one (COD 1524563) in space group Pnna.", "At its size, the gap in r²SCAN+rVV10 is typically 20 to 40% too narrow, by our tests, and can be under half the real one."]}, "run_times": {"this_property": ["Our DFT code, r²SCAN single point, 2 runs (6 atoms): 5 s (60 k-points) and 12 s (288 k-points) on 4 vCPUs (AMD EPYC).", "Our DFT code, r²SCAN single point with band energies (6 atoms, 162 k-points, bands at 235 k-points): 8 s on 16 vCPUs (AMD EPYC).", "Our DFT code, r²SCAN single point with band energies, 3 runs (6 atoms): from 8 s (162 k-points, bands at 15 k-points) to 12 s (162 k-points, bands at 50 k-points) on 4 vCPUs (AMD EPYC), summing to 30 s.", "Our DFT code, HSE06 single point with band energies (6 atoms, 108 k-points, bands at 6 k-points): 99 s on 16 vCPUs (AMD EPYC).", "Our DFT code, r²SCAN DFPT Γ-point phonons, permittivity and Born charges with their ground state (6 atoms, 288 k-points, further k-points of its own for the field's response): 87 s on 16 vCPUs (AMD EPYC).", "pydefect, finite-size charge corrections, 15 runs: 2 to 3 s each on 4 vCPUs (AMD EPYC), summing to 40 s.", "Its runs, timed or not, include those on the perfect crystal, and the semilocal search for the defect's structures."]}}